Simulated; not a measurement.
{"formula": "CaMgSi2O6", "space_group": "C2/c", "property": "quasiparticle band gap", "method": {"name": "G₀W₀ from r²SCAN, without phonons or spin–orbit coupling", "program": "dft", "known_error": "In our tests on 11 crystals to which it gave over 7 eV, G₀W₀ from r²SCAN missed the measured band gap by 0.45 eV on average and by up to 0.9, and was too wide in all five oxides and too narrow in three of four fluorides."}, "notes": ["Excitons absorb light below this gap: by some tens of meV in a covalent semiconductor, by up to several tenths of an eV in an oxide, and by 1 to 4 eV where molecular ions or separate groups, such as NO₂⁻ or VO₄³⁻, hold them.", "The DFT code gives the quasiparticle levels, and our own scripts extrapolate them in plane waves and k-points and interpolate them onto a denser mesh of k-points.", "Coordinates of k are in the reciprocal axes of the conventional cell."], "caution": "Some of these results are doubtful; see the notes after them.", "values": {"band_gap_eV": 8.04, "gap_type": "direct, or nearly so", "valence_top_at": "Γ", "conduction_bottom_at": "Γ", "least_direct_gap_eV": 8.04, "numerical_error_eV": 0.1, "quasiparticle_weight_at_valence_top": 0.81, "quasiparticle_weight_at_conduction_bottom": 0.87, "gap_between_the_same_states_in_r²SCAN_eV": 5.37, "gap_between_the_same_states_with_bare_exchange_eV": 14.8}, "structure": {"cell": {"a": 10.012, "b": 9.699, "c": 5.505, "beta": 110.84}, "sites": [["Ca", "4e", 0, 0.107, 0.25], ["Mg", "4e", 0, 0.7601, 0.25], ["Si", "8f", 0.1996, 0.417, 0.1987], ["O", "8f", 0.1143, 0.2751, 0.1114], ["O", "8f", 0.1272, 0.096, 0.6861], ["O", "8f", 0.1547, 0.4882, 0.4315]], "relaxed_in": "r²SCAN", "starting_structure": "a calculated one from the Materials Project"}, "ground_state": {"method": "r²SCAN", "program": "dft", "energy_above_hull_meV_per_atom": 80, "band_gap_eV": 5.37, "magnetic_order": "none"}, "notes_on_the_results": {"notes": ["Those differ slightly, which adds to the error of any difference between the runs, and can by itself fail a check.", "Other k-points, in another valley or along a flat band, lie so near an edge in energy that whether the gap is direct is too close to tell. Taken at face value, the valence band is 0.02 eV lower at the zone-boundary point k = (0, 0, 0.5) than at Γ.", "On 24 k-points, with the screening and the empty bands cut off at 100 eV, G₀W₀'s gap is an unconverged 7.36 eV. Extrapolating the mesh, from 12 and 24 points, changes that by −0.01 eV. Extrapolating the basis, by runs with harder PAW files and cutoffs of up to 260 eV on a coarser mesh, and by a remainder that is fitted to higher cutoffs in small cells, changes it by +0.69 eV. The numerical error is about ±0.10 eV, mostly from the basis.", "Leaving out phonons usually makes so wide a gap wider than the real one, but G₀W₀ itself can fall short here, and the two errors then partly cancel: against measured gaps with the phonons' narrowing removed, G₀W₀ from r²SCAN was 0.3 eV too narrow in MgO and 0.9 in LiF.", "The remaining notes are on the crystal's structure and ground state.", "The crystal lies 80 meV per atom above another structure of this formula, a measured one (COD 1000007) in space group C2/c too but with its atoms arranged differently."]}, "run_times": {"this_property": ["G₀W₀@r²SCAN quasiparticle energies with their ground state, 2 runs (20 atoms, 631 bands, 100 eV screening cutoff): 14 s (2 k-points) and 44 s (12 k-points) on 4 vCPUs (Intel Xeon).", "G₀W₀@r²SCAN quasiparticle energies with their ground state (20 atoms, 24 k-points, 631 bands, 100 eV screening cutoff): 21 s on 16 vCPUs (Intel Xeon).", "G₀W₀@r²SCAN quasiparticle energies with their ground state, 2 runs (20 atoms, 2 k-points): 2.4 min (674 bands, 105 eV screening cutoff) and 4.5 min (1,266 bands, 165 eV screening cutoff) on 4 vCPUs (Intel Xeon).", "G₀W₀@r²SCAN quasiparticle energies with their ground state (20 atoms, 2 k-points, 2,442 bands, 260 eV screening cutoff): 6.4 min on 16 vCPUs (Intel Xeon).", "r²SCAN single point with band energies (20 atoms, 36 k-points, bands at 9 k-points): 16 s on 4 vCPUs (AMD EPYC).", "Together these used 2.3 vCPU-hours."]}}